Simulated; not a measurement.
{"formula": "Au(SeO3)Cl", "space_group": "P-1", "property": "point defect", "of": {"defect": "F on O's site", "site": ["O", "2i", 0.3447, 0.6468, 0.0502]}, "method": {"name": "r²SCAN+rVV10 supercell at one k-point, searched from several starting structures in PBEsol, corrected for its size, and set against HSE06's band edges", "program": "VASP 6.6.1, with our DFT code for the band edges and the permittivity, and pydefect 0.10.1 for the correction"}, "notes": ["The remaining notes are on the crystal's structure and ground state.", "In our tests on compounds of Rh, Ir, Pd, Pt or Au with oxygen or a halogen, the gap in r²SCAN+rVV10 was typically 30 to 50% narrower than HSE06's, which may itself be too wide."], "caution": "Some of these results are doubtful; see the notes after them.", "structure": {"cell": {"a": 4.171, "b": 9.725, "c": 10.543, "alpha": 80.25, "beta": 87.65, "gamma": 86.92}, "sites": [["Au", "1a", 0, 0, 0], ["Au", "1b", 0, 0, 0.5], ["Au", "2i", 0.003, 0.5801, 0.1864], ["Se", "2i", 0.2212, 0.7134, 0.8982], ["Se", "2i", 0.3072, 0.1337, 0.7263], ["Cl", "2i", 0.2719, 0.1992, 0.432], ["Cl", "2i", 0.357, 0.497, 0.654], ["O", "2i", 0.0288, 0.7628, 0.2457], ["O", "2i", 0.0864, 0.0043, 0.6831], ["O", "2i", 0.0695, 0.3982, 0.1261], ["O", "2i", 0.0886, 0.1706, 0.0699], ["O", "2i", 0.3447, 0.6468, 0.0502], ["O", "2i", 0.3766, 0.0459, 0.8788]], "relaxed_in": "r²SCAN+rVV10", "starting_structure": "a measured one from the Crystallography Open Database"}, "values": {"host_band_gap_eV": 2.75, "stable_charges": [1, 0], "further_charges_may_be_stable": true, "transition_levels": [{"charges": "+1/0", "above_valence_band_eV": null, "below_conduction_band_eV": null}], "formation_energy_with_fermi_level_at_valence_band_top_eV": {"+1": -0.63, "0": null}, "formation_energy_with_fermi_level_in_mid_gap_eV": 0.75, "growth_for_these_energies": {"chemical_potentials_from_elements_at_0_K_eV": {"F": -2.07, "O": -0.52}, "in_equilibrium_with": ["elemental Au", "solid AuCl₂ from the Materials Project", "solid SeO₂ from the Materials Project", "solid SeOF₂ from the Materials Project"]}, "unpaired_electrons": {"+1": 0, "0": 1}}, "ground_state": {"method": "r²SCAN+rVV10", "program": "our DFT code", "energy_above_hull_meV_per_atom": 0, "magnetic_order": "none"}, "notes_on_the_results": {"notes": ["Charges from +1 to −1 were calculated, in a supercell of 72 atoms whose images lie 10.8 Å apart. There, at one mean-value k-point, away from Γ, VASP relaxed 14 defect structures with PBEsol, and then, with r²SCAN+rVV10, the best at each charge that the defect held. A relaxation stops, often at its first step in the second functional, once it is predicted to gain under 4 meV more in the first or 8 meV in the second, and that gain is counted. One that runs out of steps may have up to 50 meV left. The size correction (after Kumagai and Oba) uses a static permittivity of 4.0 to 8.3 by axis. Of three sites it is on the one that is lowest at a charge of +1, by 0.06 and 0.32 eV in PBEsol. Its other charges were started only there, and on another site its levels may differ. Of the six sites that O has, only three were calculated.", "Aligned by the mean electrostatic potential, HSE06's valence-band top lies 0.65 eV below r²SCAN+rVV10's, and its conduction-band bottom 0.46 eV above r²SCAN+rVV10's, whose gap is 1.65 eV with the supercell's settings. These values leave out spin–orbit coupling, which hardly changes the ground state's gap. Unless it is said below, a deep level stays put while those edges move, so its depth changes by that edge's shift.", "It isn't clear whether one of its orbitals shifts with a band edge from r²SCAN to HSE06, which leaves its donor level (between 0.55 and 1.01 eV below the conduction-band bottom) unsettled.", "At a charge of +1, it has 1 Se at 1.93 Å and 1 Au at 2.15 Å, where O had 1 Se at 1.71 Å and 1 Au at 2.03 Å. At a charge of 0, with one unpaired electron and 72% of the atoms' spin on one Au and one Cl, it has 1 Se at 1.81 Å, where O had 1 Se at 1.71 Å and 1 Au at 2.03 Å (of which 1 Au is now 2.50 Å away), and lies 0.3 Å off the site. At a charge of −1, it has 1 Se at 1.76 Å, where O had 1 Se at 1.71 Å and 1 Au at 2.03 Å (of which 1 Au is now 3.42 Å away), and one Au atom has moved 1.7 Å away from the defect's site.", "By these energies the crystal can't form from Cl₂ and O₂ at 1000 K and 1 bar (−1.20 eV for Cl and −1.10 eV for O), so the growth that needs the least of those gases is taken, whether or not it is the best.", "At a charge of 0 the defect can capture a hole from the valence-band top, which frees 1.75 eV. Its luminescence isn't settled, since its level (+1/0) turns on whether one of its orbitals moves with a band edge, which is in doubt, so these numbers are only for information. The atoms then move, by 4.1 amu^½ Å in mass-weighted distance, and give 0.60 eV to phonons, so the emission peaks at 1.15 eV. Of that relaxation, 0.11 eV is the correction for the cell's size, mostly for the ions' polarisation beyond it. The motion and its forces are only those within the cell. By the forces that set off that motion, the phonons' mean energy is 46 meV, and so the Huang–Rhys factor is 13. That makes the band 0.39 eV wide at half its height in the cold, and 0.46 eV at 300 K. The two states' parabolas cross 0.55 eV up, which is the classical barrier to capture without light. Any error in HSE06's gap passes into these energies.", "The energy at a charge of −1 turns on whether one of its orbitals shifts with a band edge from r²SCAN to HSE06, so neither that nor its levels are settled. Whether a charge more negative than 0 is stable isn't known, since that turns on an energy that this method can't give.", "These numbers aren't settled, and are only for information. With the Fermi level at the valence-band top, the formation energy came out at 1.12 eV at a charge of 0 and 3.75 eV at −1. Counted from the valence-band top, the runs put the level (+1/0) at 1.75 eV and the level (0/−1) at 2.63 eV.", "With the Fermi level less than 0.63 eV above the valence-band top its energy is below zero, so it would form until it had pushed the Fermi level back.", "Only the nearest neighbours are listed, so longer bonds may be left out. HSE06 often makes so wide a gap too narrow, by a few tenths of an eV or, in the widest, by over 2 eV, so levels may lie further from one edge or both than is given, and one just inside the true gap may be missed. The edges' error also passes into the formation energies of charged states, and of those with a shallow or localised carrier."], "on_the_method": {"known_error": "Twenty donors' levels were 0.15 eV from measured ones on average, but the seven deeper than 0.1 eV were 0.4 off and the worst 1.4; formation energies were 0.5 eV off for Schottky and Frenkel pairs, nearly all in halides, and a like calculation of neutral oxygen vacancies was 0.8 eV off."}}, "run_times": {"this_property": ["Our DFT code, r²SCAN single point (24 atoms, 24 k-points): 25 s on 4 vCPUs (AMD EPYC).", "Our DFT code, r²SCAN single point (24 atoms, 96 k-points): 20 s on 16 vCPUs (AMD EPYC).", "Our DFT code, r²SCAN single point with band energies, 3 runs (24 atoms, 24 k-points): from 13 s (bands at 30 k-points) to 21 s (bands at 109 k-points) on 16 vCPUs (AMD EPYC), summing to 54 s.", "Our DFT code, HSE06 single point with band energies (24 atoms, 24 k-points, bands at 1 k-point): 4.6 min on 16 vCPUs (Intel Xeon).", "Our DFT code, r²SCAN single point with band energies (24 atoms, 56 k-points, bands at 4 k-points): 14 s on 16 vCPUs (Intel Xeon).", "Our DFT code, r²SCAN DFPT Γ-point phonons, permittivity and Born charges with their ground state (24 atoms, 40 k-points, further k-points of its own for the field's response): 4.0 min on 16 vCPUs (Intel Xeon).", "pydefect, finite-size charge corrections, 15 runs: 2 to 3 s each on 4 vCPUs, summing to 35 s.", "Its runs, timed or not, include those on the perfect crystal, and any on an element, but not those behind its hull of competing phases."]}}